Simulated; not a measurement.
{"material": "amorphous SiO₂/largely crystalline HfO₂ with an oxide layer of 50% Be and 50% Ga", "family": "dipole layers between amorphous silica and largely crystalline hafnia", "design": {"dopant": "Be", "codopant": "Ga", "share": 50}, "added_cations_1e14_per_cm2": {"Be": 3.63, "Ga": 3.63}, "method": "Learned potentials made this structure. NEP89 quenched the two films, and PET-MAD relaxed them, and then, with every mass set to 25 u, melted the middle of the stack at 5000 K, held it at 3200 K for 4.5 ps, cooled it to 1400 K in 9 ps and then to 100 K, and relaxed it. r²SCAN at 500 eV (PAW, Γ point, dipole correction) then relaxed it for up to 12 steps, towards 0.12 eV/Å. Atoms tagged 0 stayed where the potentials put them, and those tagged 2 moved as one body. The undoped stacks' and crystalline oxides' values were calculated beforehand in the DFT code, with the same PAW files. A threshold shift is the vacuum step of a blank, which is the same stack with a layer of HfO₂, less this stack's.", "check_against_measurements": "This method missed its check: for six elements, differences between mean shifts were 0.32 V off, where 0.25 was allowed and predicting no change gives 0.44. That supports a large change's direction, and not its size. The other quantities are unchecked. No measured shift was compared for Be. No measured shift was compared for Ga.", "limits": "There is no silicon channel, gate metal or fixed charge, and the layer was put at the interface by hand. The potentials have no explicit long-range electrostatics. PET-MAD's energies favour large dipoles more than r²SCAN's do, so it probably exaggerates differences between layers. The slab's free faces can set its gap. The melt's height is fixed by an assumed volume for each oxide, which the added thickness mostly repeats.", "note": "This is one small glass. Its step scatters from glass to glass by 0.6 to 1.2 V, depending on the layer, so only the mean of many is a prediction. A state's shares are as the DFT code divides it among the atoms, and another division would give other shares.", "zero_of_the_shifts": "The blank only adds HfO₂ to HfO₂, which should shift nothing, yet its vacuum step lies 0.26 ± 0.05 V from that of the stack with no layer, for an unknown cause. So the zero of these shifts is unsure by about that much, and those from the blank were mostly more negative than the measured ones.", "threshold_shift_of_all_cells_V": {"mean": 0.03, "standard_error": 0.076, "cells": 126, "mean_from_the_stack_with_no_layer": 0.293}, "r2SCAN": {"vacuum_step_hafnia_less_silica_eV": -1.034, "slab_gap_eV": 3.909, "highest_filled_state_shares": {"O": 0.95, "Si": 0.0, "Hf": 0.05, "Be": 0.0, "Ga": 0.0}, "lowest_empty_state_shares": {"O": 0.52, "Si": 0.05, "Hf": 0.06, "Be": 0.02, "Ga": 0.36}, "threshold_shift_V": 0.068, "largest_force_left_eV_per_angstrom": 0.062, "dopants": {"Be": {"effective_coordination_number": 2.99, "oxygen_bond_angstrom": 1.565, "share_of_its_oxygens_on_Si": 0.62, "share_of_its_oxygens_on_Hf": 0.69}, "Ga": {"effective_coordination_number": 3.61, "oxygen_bond_angstrom": 1.842, "share_of_its_oxygens_on_Si": 0.2, "share_of_its_oxygens_on_Hf": 0.87}}, "Si_O_Si_bridges": 38, "oxygens_on_one_Si": 20, "O_O_bonds": 0}, "HSE06_on_that_structure": {"vacuum_step_hafnia_less_silica_eV": -1.129, "slab_gap_eV": 5.11}, "structure_from_the_learned_potentials": {"cell_angstrom": [10.5, 10.5, 28.0], "elements": "O Si Si Si O O O Si O O O O O O O Si O O Si Si O O Si O O Si O O Si O Si O Si O Si O O O Si O O O O O Si Si O O O Si O O O O Si O O Si O O O O O Si O Si O Si Si Si O O O O Hf O O O Hf Hf O Hf O Hf Hf O O Hf O O O O Hf O O O O Hf Hf O O O Hf O O Hf O O O O Hf O Hf Hf O O Hf Hf Hf O O O O O O O O O Hf O O Hf Hf Hf Hf O O O O Hf O O O O Be Ga O O Ga O O Be Be O O O O Ga O Be O Ga", "tags": "000101011001010100111011011100010111100000010000100101010111101011000101121212111112222212121112122222221121222112121211212212111121221211222111111111111111111111", "positions_angstrom": [[7.743, 0.365, 5.517], [9.655, 6.299, 8.136], [7.18, 1.645, 6.392], [8.797, 6.036, 11.085], [1.966, 5.513, 5.719], [2.885, 3.935, 9.728], [10.245, 7.582, 7.351], [1.77, 9.34, 10.241], [0.357, 10.169, 10.386], [6.762, 8.245, 5.323], [7.498, 1.3, 7.97], [0.956, 2.338, 10.927], [8.402, 5.485, 7.485], [8.664, 0.32, 12.37], [0.429, 5.288, 8.057], [0.694, 7.616, 12.317], [3.124, 0.401, 6.744], [3.268, 7.054, 7.482], [2.483, 5.312, 13.661], [3.538, 3.719, 11.194], [7.121, 2.104, 11.166], [9.973, 4.476, 5.766], [6.008, 5.355, 10.457], [9.058, 4.325, 11.258], [5.882, 6.712, 7.31], [7.493, 4.389, 14.327], [7.192, 6.291, 11.119], [7.367, 10.167, 10.067], [1.796, 0.036, 7.614], [5.55, 1.588, 6.193], [4.544, 6.226, 8.068], [1.389, 7.88, 10.852], [3.195, 3.532, 8.16], [9.318, 6.586, 9.664], [3.648, 0.959, 15.044], [2.052, 0.617, 15.295], [5.28, 6.845, 16.705], [1.057, 1.199, 8.508], [6.973, 10.341, 8.519], [4.412, 6.795, 5.183], [4.245, 4.676, 7.686], [9.366, 8.758, 5.331], [4.045, 2.17, 8.269], [6.858, 4.24, 9.681], [7.913, 9.271, 5.912], [8.308, 4.665, 6.088], [7.144, 5.593, 5.284], [2.264, 9.379, 8.659], [4.973, 4.519, 11.47], [2.872, 6.86, 5.904], [5.365, 10.351, 8.161], [4.957, 6.303, 9.634], [7.734, 9.245, 7.56], [2.869, 10.134, 11.054], [6.051, 6.814, 5.698], [4.08, 2.183, 11.395], [7.751, 3.126, 6.062], [8.121, 0.8, 10.966], [9.221, 1.596, 10.027], [5.794, 8.247, 13.563], [9.046, 2.73, 16.698], [1.903, 3.441, 7.148], [1.647, 4.632, 14.873], [0.908, 4.65, 6.625], [2.511, 4.236, 12.368], [5.474, 9.791, 13.577], [0.64, 10.018, 6.642], [0.274, 8.526, 6.151], [4.538, 0.976, 7.311], [0.32, 1.22, 9.947], [1.712, 7.989, 5.513], [6.632, 0.401, 14.002], [0.913, 0.677, 19.157], [2.138, 5.798, 20.995], [10.064, 2.369, 18.594], [10.111, 2.303, 20.789], [7.373, 5.883, 18.161], [2.139, 9.298, 20.998], [5.053, 1.787, 18.432], [5.677, 6.588, 14.666], [6.019, 0.3, 19.266], [7.44, 3.878, 17.507], [0.588, 7.47, 19.154], [3.605, 9.297, 22.396], [6.269, 0.554, 21.294], [7.384, 2.305, 20.996], [4.856, 5.803, 20.812], [6.269, 7.552, 21.294], [6.876, 9.754, 16.729], [4.9, 0.551, 22.768], [3.126, 2.361, 18.61], [7.715, 4.054, 22.812], [10.268, 9.307, 18.653], [5.773, 3.886, 18.828], [0.796, 4.127, 19.169], [7.382, 9.304, 20.999], [7.597, 7.189, 15.538], [3.604, 2.297, 22.396], [8.861, 2.302, 22.376], [10.154, 7.552, 22.743], [7.713, 0.555, 22.811], [10.11, 5.801, 20.789], [3.604, 5.797, 22.394], [4.856, 9.303, 20.813], [6.733, 4.576, 15.759], [0.357, 9.702, 14.981], [2.456, 7.547, 22.812], [6.67, 2.017, 17.214], [2.457, 4.047, 22.812], [4.9, 7.549, 22.769], [1.025, 0.547, 21.277], [10.426, 2.695, 13.743], [9.565, 5.993, 18.744], [1.025, 4.047, 21.274], [9.068, 0.539, 18.22], [2.456, 0.547, 22.817], [0.057, 3.626, 15.467], [8.861, 5.801, 22.376], [2.315, 0.684, 17.556], [3.336, 5.292, 17.989], [10.155, 4.049, 22.745], [5.706, 7.847, 19.075], [10.152, 0.552, 22.744], [4.9, 4.051, 22.77], [9.963, 5.393, 16.863], [4.857, 2.304, 20.813], [4.08, 1.382, 16.545], [3.932, 5.793, 14.138], [6.975, 7.95, 17.323], [8.816, 7.954, 18.224], [2.139, 2.296, 20.998], [5.764, 2.048, 12.82], [1.024, 7.548, 21.274], [8.86, 9.302, 22.376], [5.082, 5.886, 18.525], [7.384, 5.803, 20.997], [5.161, 0.113, 12.169], [8.805, 3.936, 19.012], [7.715, 7.552, 22.811], [6.269, 4.053, 21.295], [10.11, 9.302, 20.789], [0.888, 9.728, 17.045], [9.083, 0.218, 15.116], [9.719, 6.836, 12.16], [3.886, 0.608, 11.382], [7.962, 0.706, 16.708], [10.387, 7.895, 15.414], [1.088, 2.663, 17.068], [2.272, 3.88, 18.127], [7.324, 2.912, 13.752], [9.074, 4.87, 14.516], [4.944, 9.525, 19.242], [8.203, 0.363, 13.818], [0.616, 9.01, 13.13], [4.209, 2.102, 14.062], [6.738, 5.466, 13.436], [1.612, 6.556, 13.11], [10.431, 3.246, 12.072], [4.213, 10.009, 14.568], [7.78, 3.396, 10.497], [3.73, 10.197, 18.461], [9.289, 6.521, 15.481]]}, "structure_after_r2SCAN": {"cell_angstrom": [10.5, 10.5, 28.0], "elements": "O Si Si Si O O O Si O O O O O O O Si O O Si Si O O Si O O Si O O Si O Si O Si O Si O O O Si O O O O O Si Si O O O Si O O O O Si O O Si O O O O O Si O Si O Si Si Si O O O O Hf O O O Hf Hf O Hf O Hf Hf O O Hf O O O O Hf O O O O Hf Hf O O O Hf O O Hf O O O O Hf O Hf Hf O O Hf Hf Hf O O O O O O O O O Hf O O Hf Hf Hf Hf O O O O Hf O O O O Be Ga O O Ga O O Be Be O O O O Ga O Be O Ga", "tags": "000101011001010100111011011100010111100000010000100101010111101011000101121212111112222212121112122222221121222112121211212212111121221211222111111111111111111111", "positions_angstrom": [[7.743, 0.365, 5.517], [9.655, 6.299, 8.136], [7.18, 1.645, 6.392], [8.758, 6.072, 11.071], [1.966, 5.513, 5.719], [2.85, 3.952, 9.713], [10.245, 7.582, 7.351], [1.752, 9.338, 10.238], [0.334, 10.164, 10.365], [6.762, 8.245, 5.323], [7.498, 1.3, 7.97], [0.94, 2.333, 10.932], [8.402, 5.485, 7.485], [8.601, 0.354, 12.385], [0.429, 5.288, 8.057], [0.634, 7.657, 12.32], [3.124, 0.401, 6.744], [3.268, 7.054, 7.482], [2.369, 5.327, 13.668], [3.464, 3.748, 11.195], [7.078, 2.133, 11.158], [9.973, 4.476, 5.766], [5.956, 5.38, 10.471], [9.006, 4.364, 11.238], [5.882, 6.712, 7.31], [7.358, 4.502, 14.271], [7.154, 6.328, 11.087], [7.352, 10.19, 10.069], [1.796, 0.036, 7.614], [5.55, 1.588, 6.193], [4.544, 6.226, 8.068], [1.364, 7.887, 10.863], [3.195, 3.532, 8.16], [9.304, 6.603, 9.652], [3.509, 1.056, 15.05], [1.911, 0.691, 15.265], [5.077, 6.908, 16.697], [1.057, 1.199, 8.508], [6.973, 10.341, 8.519], [4.412, 6.795, 5.183], [4.245, 4.676, 7.686], [9.366, 8.758, 5.331], [4.045, 2.17, 8.269], [6.786, 4.259, 9.686], [7.913, 9.271, 5.912], [8.308, 4.665, 6.088], [7.144, 5.593, 5.284], [2.264, 9.379, 8.659], [4.913, 4.527, 11.479], [2.872, 6.86, 5.904], [5.365, 10.351, 8.161], [4.91, 6.324, 9.64], [7.734, 9.245, 7.56], [2.834, 10.143, 11.054], [6.051, 6.814, 5.698], [3.986, 2.209, 11.396], [7.751, 3.126, 6.062], [8.083, 0.836, 10.972], [9.209, 1.608, 10.042], [5.666, 8.33, 13.622], [8.833, 2.823, 16.664], [1.903, 3.441, 7.148], [1.518, 4.646, 14.869], [0.908, 4.65, 6.625], [2.414, 4.274, 12.348], [5.386, 9.881, 13.631], [0.64, 10.018, 6.642], [0.274, 8.526, 6.151], [4.538, 0.976, 7.311], [0.305, 1.219, 9.945], [1.712, 7.989, 5.513], [6.548, 0.509, 14.019], [0.667, 0.754, 19.144], [1.844, 5.886, 20.991], [9.832, 2.444, 18.572], [9.817, 2.391, 20.784], [7.146, 5.965, 18.164], [1.845, 9.386, 20.994], [4.834, 1.918, 18.435], [5.529, 6.644, 14.683], [5.734, 0.384, 19.251], [7.228, 3.976, 17.475], [0.339, 7.555, 19.151], [3.311, 9.385, 22.391], [5.975, 0.642, 21.29], [7.09, 2.393, 20.992], [4.563, 5.891, 20.807], [5.975, 7.64, 21.29], [6.676, 9.84, 16.675], [4.606, 0.639, 22.764], [2.888, 2.432, 18.612], [7.421, 4.142, 22.808], [10.05, 9.388, 18.639], [5.533, 3.98, 18.797], [0.552, 4.214, 19.155], [7.088, 9.392, 20.995], [7.415, 7.268, 15.581], [3.311, 2.385, 22.392], [8.568, 2.39, 22.372], [9.86, 7.64, 22.739], [7.419, 0.643, 22.807], [9.816, 5.889, 20.784], [3.31, 5.885, 22.389], [4.562, 9.391, 20.808], [6.57, 4.663, 15.695], [0.221, 9.77, 14.966], [2.163, 7.635, 22.808], [6.464, 2.107, 17.221], [2.163, 4.135, 22.807], [4.606, 7.637, 22.765], [0.731, 0.635, 21.272], [10.282, 2.774, 13.713], [9.326, 6.068, 18.733], [0.731, 4.135, 21.27], [8.842, 0.615, 18.188], [2.162, 0.635, 22.812], [-0.12, 3.697, 15.44], [8.568, 5.889, 22.372], [2.108, 0.748, 17.546], [3.1, 5.366, 18.001], [9.861, 4.137, 22.74], [5.453, 7.948, 19.064], [9.858, 0.64, 22.74], [4.606, 4.139, 22.766], [9.758, 5.47, 16.859], [4.564, 2.392, 20.809], [3.888, 1.488, 16.561], [3.821, 5.794, 14.136], [6.751, 8.055, 17.339], [8.586, 8.047, 18.219], [1.845, 2.384, 20.994], [5.663, 2.12, 12.804], [0.73, 7.636, 21.27], [8.566, 9.39, 22.372], [4.836, 5.978, 18.517], [7.09, 5.891, 20.993], [5.087, 0.165, 12.199], [8.568, 4.004, 18.986], [7.421, 7.64, 22.806], [5.975, 4.141, 21.29], [9.816, 9.39, 20.784], [0.684, 9.799, 17.026], [8.964, 0.303, 15.118], [9.654, 6.899, 12.141], [3.824, 0.635, 11.406], [7.752, 0.796, 16.674], [10.201, 7.981, 15.391], [0.865, 2.734, 17.054], [2.037, 3.953, 18.121], [7.208, 3.027, 13.697], [8.932, 4.974, 14.492], [4.675, 9.603, 19.237], [8.111, 0.442, 13.817], [0.56, 9.053, 13.128], [4.113, 2.176, 14.06], [6.616, 5.599, 13.4], [1.514, 6.582, 13.128], [10.392, 3.274, 12.03], [4.125, 10.117, 14.615], [7.725, 3.44, 10.508], [3.455, 10.207, 18.438], [9.105, 6.614, 15.482]]}, "run_times": ["melt and quench of 2 cells with the learned potential PET-MAD, 64 runs (162 atoms): 2,162 to 5,181 s each on 4 vCPUs (AMD EPYC, Intel Xeon).", "r²SCAN relaxation, 127 runs (162 atoms): 99 to 544 s each on 16 vCPUs (AMD EPYC, Intel Xeon).", "HSE06 single point, 4 runs (162 atoms): 390 to 727 s each on 16 vCPUs (AMD EPYC, Intel Xeon)."]}